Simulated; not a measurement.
{"formula": "Sr4Ta2O9", "space_group": "P6_3/m", "property": "point defect", "of": {"defect": "F on O's site", "site": ["O", "12i", 0.0823, 0.3506, 0.6029]}, "method": {"name": "HSE06 supercell at one k-point, with the atoms held where r²SCAN left them after a search in PBEsol, and corrected for its size", "program": "VASP 6.6.1, with our DFT code for the band gap and the permittivities, and pydefect 0.10.1 for the correction"}, "notes": ["Charges from +1 to −1 were calculated, in a supercell of 90 atoms whose images lie 10.2 Å apart. There, at one mean-value k-point, away from Γ, VASP relaxed twelve defect structures with PBEsol, and then, with r²SCAN, the best at each charge that the defect held. A relaxation stops, often at its first step in the second functional, once it is predicted to gain under 4 meV more in the first or 8 meV in the second, and that gain is counted. One that runs out of steps may have up to 50 meV left. The size correction (after Kumagai and Oba) uses a static permittivity of 15 to 24 by axis. Of two sites it is on the one that is lowest at a charge of +1, by 0.05 eV in PBEsol. Its other charges were started only there, and on another site its levels may differ.", "Only the nearest neighbours are listed, so longer bonds may be left out.", "The remaining notes are on the crystal's structure and ground state.", "In a wide-gap oxide of Ti, V, Nb, Ta, Mo or W, the gap in r²SCAN is typically 0 to 15% below the measured edge of absorption, by our tests."], "caution": "Some of these results are doubtful; see the notes after them.", "values": {"host_band_gap_eV": 5.89, "stable_charges": [1, 0, -1], "transition_levels": [{"charges": "+1/0", "above_valence_band_eV": 4.77, "below_conduction_band_eV": 1.12}, {"charges": "0/-1", "above_valence_band_eV": 5.16, "below_conduction_band_eV": 0.73}]}, "structure": {"cell": {"a": 5.885, "c": 15.69}, "sites": [["Sr", "2a", 0, 0, 0.25], ["Sr", "2b", 0, 0, 0], ["Sr", "4f", "1/3", "2/3", 0.1375], ["Ta", "4f", "1/3", "2/3", 0.6548], ["O", "6h", 0.4495, 0.04, 0.25], ["O", "12i", 0.0823, 0.3506, 0.6029]], "relaxed_in": "r²SCAN", "starting_structure": "a calculated one from the Alexandria database"}, "ground_state": {"method": "r²SCAN", "program": "our DFT code", "energy_above_hull_meV_per_atom": 7, "magnetic_order": "none"}, "notes_on_the_results": {"notes": ["VASP then ran HSE06 on three of the defect's structures and on the perfect cell, with the atoms held. Those are the states that were stable in r²SCAN or might become so, and the hybrid hasn't tested any other charge. The valence-band top is the perfect cell's highest level, moved by r²SCAN's step from its k-point to the true top, and the gap of 5.9 eV is HSE06's by our DFT code. These values leave out spin–orbit coupling, which narrows the ground state's gap by 0.03 eV.", "As the Fermi level rises through the gap, the defect's charge goes from +1 to 0, then −1. (+1/0) lies 4.77 eV above the valence-band top and 1.12 eV below the conduction-band bottom. (0/−1) lies 5.16 eV above the valence-band top and 0.73 eV below the conduction-band bottom.", "Counting from the valence-band top, the study from r²SCAN's energies, in the same gap, has (+1/0) at 4.71 eV; (0/−1) at 4.97 eV.", "At a charge of +1, it has 1 Ta at 2.09 Å and 2 Sr at 2.46 to 2.53 Å, where O had 1 Ta at 1.89 Å and 2 Sr at 2.46 Å. At a charge of 0, with one unpaired electron and 79% of the atoms' spin on two Ta, it has 1 Ta at 2.14 Å and 2 Sr at 2.48 Å, where O had 1 Ta at 1.89 Å and 2 Sr at 2.46 Å, and lies 0.3 Å off the site. At a charge of −1, it has 3 Sr at 2.41 Å, 1 Ta at 2.44 Å and 4 O at 2.64 to 2.85 Å, where O had 1 Ta at 1.89 Å, 2 Sr at 2.46 Å and 2 O at 2.78 to 2.87 Å, and lies 0.9 Å off the site, and one O atom has moved 1.7 Å towards the defect's site.", "In the study in r²SCAN, the last electron at a charge of −1 is bound hardly more deeply, if at all, than one that traps itself in the perfect crystal, which gains 0.85 eV with its self-interaction avoided. So it may belong or pass to the host, and that charge may not be stable. In such a compound of Ta, HSE06's gap may be too wide as well as too narrow, and the levels' depths err with it.", "The remaining notes are on the crystal's structure and ground state.", "The crystal lies 7 meV per atom above another structure of this formula, one from Alexandria in space group P2_1/c."], "on_the_method": {"known_error": "Twenty donors' levels were 0.13 eV from measured ones on average, but the eight deeper than 0.1 eV were 0.3 off and the worst 1.2."}}, "run_times": {"this_property": ["Our DFT code, HSE06 single point with band energies (30 atoms, 32 k-points, bands at 2 k-points): 2.7 min on 16 vCPUs (AMD EPYC).", "Our DFT code, r²SCAN single point with band energies (30 atoms, 50 k-points, bands at 4 k-points): 17 s on 4 vCPUs (AMD EPYC).", "Our DFT code, r²SCAN DFPT Γ-point phonons, permittivity and Born charges with their ground state (30 atoms, 32 k-points, further k-points of its own for the field's response): 62 s on 16 vCPUs (AMD EPYC).", "pydefect, finite-size charge corrections, 13 runs: 2 to 3 s each on 4 vCPUs (AMD EPYC), summing to 30 s.", "Its runs, timed or not, include those on the perfect crystal, and the semilocal search for the defect's structures."]}}